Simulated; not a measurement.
{"formula": "GdRhIn2", "space_group": "Cmcm", "property": "magnetic ground state among collinear orders", "method": {"name": "r²SCAN", "program": "dft", "known_error": "On compounds whose moments are Gd's in our tests, it told rightly whether a magnet has a net moment or is an antiferromagnet in 74 of 88, and gave a net moment to 14 of the 68 antiferromagnets. Its competing phases and elements may have used one too. Put on one zero, their energies agreed within 0.13 meV per atom in nine of ten, but about one magnetic run in fifty ended in another state."}, "notes": ["The moments are spins alone, and a site's is that within a sphere whose radius is about 0.4 of its atom's shortest bond.", "The polarisation is averaged over about 0.1 eV.", "r²SCAN can choose the wrong magnetic order in a metal."], "caution": "Some of these results are doubtful; see the notes after them.", "values": {"magnetic_order": "ferromagnetic", "kind_of_order_is_decided_in_this_method": true, "net_moment_μB_per_formula_unit": 7.4, "magnetisation_T": 0.99, "site_moments_μB": {"Gd": 7.1, "Rh": -0.07}, "spin_polarisation_at_fermi_level_percent": 16, "list_of_orders": [{"order": "parallel spins", "energy_meV_per_magnetic_atom": 0}, {"order": "spins opposed in none of the Gd–Gd pairs at 4.13 Å and half at 4.41 Å", "energy_meV_per_magnetic_atom": 9.8}, {"order": "spins opposed in half of the Gd–Gd pairs at 4.13 Å and none at 4.41 Å", "energy_meV_per_magnetic_atom": 11.7}, {"order": "spins opposed in half of the Gd–Gd pairs at 4.13 Å and all at 4.41 Å", "energy_meV_per_magnetic_atom": 15.3}, {"order": "spins opposed in all of the Gd–Gd pairs at 4.13 Å and all at 4.41 Å", "energy_meV_per_magnetic_atom": 18.7}]}, "structure": {"cell": {"a": 4.412, "b": 10.176, "c": 7.794}, "sites": [["Gd", "4c", 0, 0.0671, 0.25], ["Rh", "4c", 0, 0.7874, 0.25], ["In", "8f", 0, 0.355, 0.0507]], "relaxed_in": "r²SCAN", "starting_structure": "a calculated one from the Materials Project"}, "ground_state": {"method": "r²SCAN", "program": "dft", "energy_above_hull_meV_per_atom": 0}, "notes_on_the_results": {"notes": ["By their coarse meshes of k-points, the list's energies can be several meV off.", "This is the lowest state found from ten collinear starts. The list's distances and energies, per Gd, are from rougher runs with fewer k-points, on the structure relaxed from parallel spins. With the full k-points, and relaxed only where that promised a gain, the best other state of short period lies 11.0 meV per Gd higher. An order that turns over less often, as with two layers up and two down, lies closer to parallel spins, at +8.1 meV per Gd with the full k-points, but isn't counted as the best other state. The list leaves out further states, from +15.5 up."]}}